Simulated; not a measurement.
{"fragment": "CHCHO", "formula": "C2H2O", "face": "Rh(100)", "about": "Part of a network of reactions for the thermal atomic layer deposition of Rh on itself. The slab was cut from the crystal at rev-vdW-DF2's lattice (a = 3.811 Å), and is 7.6 Å thick, with its lowest 60% of atoms held. In rev-vdW-DF2 its surface energy is 14% above that of the lowest face that was tried, (111). In rev-vdW-DF2's tests of this slab with Cl, CO and an adatom, a finer k-mesh than the energies' moved an energy of adsorption by up to 0.01 eV (0.6%), a wider cell (where the site was the same) by 0.007 eV (0.4%), and more held layers by 0.02 eV (1.1%), where the percentages are of those energies' mean size.", "method": "Plane-wave PAW DFT. rev-vdW-DF2 made the structures and vibrations, from starts that learned potentials proposed, and r²SCAN+rVV10, optB88-vdW and RPBE are single points on those structures. optB88-vdW is close kin to rev-vdW-DF2, so their agreement shows little, and RPBE has no dispersion, so it binds large fragments too weakly. A star marks what is adsorbed. Each fragment is alone in its cell on a clean face, where a film that grows is crowded and rough. Energies are electronic, with no zero-point energy unless they say so. The slab is Rh80, with its lowest 48 atoms held, in a cell of 1.16 nm² by 22.5 Å, with a dipole correction. Its k-mesh is 2×2 shifted for structures and 3×3 for energies, which are extrapolated from a Gaussian smearing of 0.2 eV. Each energy had a search for lower electronic states. rev-vdW-DF2's also tested for a magnet, and the other methods have spin only where it found one. Free molecules and solids were relaxed in rev-vdW-DF2 too, in cells and meshes of their own, and each method has one cutoff for them and the slab. Atoms count as bonded within 1.22 times the sum of their covalent radii plus 0.1 Å, and hollows of different stacking aren't told apart. Wavenumbers are with the slab held still, so by the reduced mass the stretch of a bond to one of its atoms is too low, by up to about half where that atom is much the lighter.", "search": "The learned potential PET-MAD relaxed 112 starts, which were made by docking it at random sites. It then tried 64 changes to the lowest. Another learned potential relaxed 144 more starts. DFT relaxed 2 of the proposed structures.", "known_errors": ["Against 9 binding energies of H, O and small molecules on Ru, Rh and Ir, derived from measurements, the mean absolute error was 0.33 eV (29% of the mean size) in rev-vdW-DF2, 0.49 (43%) in r²SCAN+rVV10, 0.33 (29%) in optB88-vdW and 0.29 (25%) in RPBE. In rev-vdW-DF2, all of them were too strong. RPBE's error is mostly that of NH₃ and two alkanes, which it binds too weakly or not at all. In rev-vdW-DF2, 7 differences between them of over 0.2 eV (0.61 on average) were 25% off, and 100% had the right sign. So rev-vdW-DF2 missed our pass mark (0.2 eV and 25%, with differences under 50% off and 85% right in sign). Trends between faces are barely tested. No measured case had a halogen, a precursor or a large ligand, or was on Mo or a compound.", "A random 75 early fragments were searched again, about three times as hard and from another seed. In rev-vdW-DF2 that found a state over 0.1 eV lower (3% of a mean formation energy) in 6 of them, by at most 0.8 eV. The larger ones among them had had about 50 to 65 starts on PET-MAD, where later ones have 112."], "first_starts_that_became_something_else_on_PET-MAD": {"CHCO* + H*": 7}, "formation_energy_eV": {"reaction": "2 CH4(g) + H2O(g) → CHCHO* + 4 H2(g)", "rev-vdW-DF2": 1.76, "r²SCAN+rVV10": 1.82, "optB88-vdW": 1.74, "RPBE": 2.93, "range": "1.19 eV, 58% of their mean size (0.08 eV without RPBE)", "signs": "agree"}, "in_rev-vdW-DF2": {"bonded": "C to 2 Rh; C to 1 Rh; O to 2 Rh", "bonds_to_the_slab_Å": {"C1–Rh(s)": [2.0, 2.11], "C3–Rh(s)": [2.46], "O5–Rh(s)": [2.09, 2.15]}, "own_bonds_Å": {"C1–H2": 1.1, "C1–C3": 1.41, "C3–H4": 1.1, "C3–O5": 1.34}, "bader_charge_e": -0.56, "bader_charges_e": {"C1": -0.23, "H2": 0.06, "C3": 0.54, "H4": 0.07, "O5": -1.01}, "work_function_eV": {"clean": 5.37, "with_it": 5.07}, "d_band_centre_of_the_bonded_atoms_when_clean_eV": -1.69, "largest_move_of_a_slab_atom_Å": 0.12, "wavenumbers_cm-1": "127 203 268 333 404 488 633 728 834 953 1162 1221 1341 2989 3006", "poses_and_their_eV_above_it_on_the_structures_mesh": [["C to 2 Rh; C to 1 Rh; O to 2 Rh", 0.0], ["C to 2 Rh (×2); H to 1 Rh; O to 1 Rh", 0.57]], "structure_Å": "C1 0.00 0.00 1.61; H2 -0.08 0.84 2.32; C3 -0.59 -1.22 2.01; H4 -1.31 -1.26 2.84; O5 -0.17 -2.43 1.61; Rh(s) -1.48 0.07 0.11; Rh(s) 1.27 0.09 0.07; Rh(s) -1.56 -2.67 0.06; Rh(s) 1.29 -2.64 0.06"}, "run_times": ["a search for a fragment's poses with the learned potential PET-MAD (85 atoms): 541 s on 16 vCPUs (AMD EPYC).", "relaxations with a learned potential, and not DFT (85 atoms): 16 s on one shared H100.", "rev-vdW-DF2 relaxation of a slab, 3 runs (80 to 85 atoms): 67 to 122 s each on 16 vCPUs (AMD EPYC, Intel Xeon).", "rev-vdW-DF2 single point on a slab, with a search for lower electronic states, 3 runs (80 to 85 atoms): 26 to 531 s each on 16 vCPUs (AMD EPYC).", "r²SCAN+rVV10 single point on a slab, with a search for lower electronic states, 2 runs (80 to 85 atoms): 218 to 309 s each on 16 vCPUs (AMD EPYC, Intel Xeon).", "optB88-vdW single point on a slab, with a search for lower electronic states, 2 runs (80 to 85 atoms): 98 to 120 s each on 16 vCPUs (Intel Xeon).", "RPBE single point on a slab, with a search for lower electronic states, 2 runs (80 to 85 atoms): 41 to 60 s each on 16 vCPUs (AMD EPYC, Intel Xeon).", "rev-vdW-DF2 force constants of an adsorbate by finite differences in the DFT code (85 atoms): 1,097 s on 16 vCPUs (Intel Xeon)."]}